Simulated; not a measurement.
{"formula": "NbP2S8", "space_group": "P-4n2", "property": "infrared spectrum", "method": {"name": "r²SCAN, from the harmonic vibrations at Γ and the Born charges", "program": "dft", "known_error": "In our tests of r²SCAN on 200 measured infrared and Raman lines of 41 crystals, half of the frequencies were within 1.6% and nine in ten within 7%, soft ones worst, but no intensity was compared with a measurement."}, "notes": ["By symmetry, the optical modes are 16A1 + 16B1, seen in Raman spectra alone; 16B2 + 32E, seen in both Raman and infrared spectra; and 17A2, seen in neither.", "Only a few kinds of bond are examined in naming a mode's motion, so it may also stretch others.", "The lines are at their harmonic, transverse frequencies. Stability away from Γ wasn't calculated. Intensities are areas, averaged over directions and for a mole of the formula as it's written. A relative one has the largest as 100, and is null where symmetry forbids the line. Brackets give the direction of the field that is absorbed. Only the main shares of the kinetic energy are given.", "The remaining notes are on the crystal's structure and ground state.", "The gap in r²SCAN is typically 20 to 30% too narrow, by our tests."], "caution": "The crystal's structure or ground state is in some doubt; see the notes after the results.", "structure": {"cell": {"a": 12.155, "c": 7.579}, "sites": [["Nb", "4f", 0.0832, 0.4168, 0.25], ["P", "8i", 0.075, 0.1737, 0.0746], ["S", "8i", 0.0095, 0.7762, 0.2863], ["S", "8i", 0.0214, 0.8537, 0.8456], ["S", "8i", 0.0582, 0.5591, 0.4868], ["S", "8i", 0.1843, 0.2874, 0.0089]], "relaxed_in": "r²SCAN", "starting_structure": "a measured one from the Crystallography Open Database"}, "values": {"infrared_active_lines": 48, "strongest_line_cm-1": 458, "its_intensity_km_per_mol": 781, "total_intensity_km_per_mol": 3123, "highest_polar_longitudinal_frequency_cm-1": 655, "lines": [{"frequency_cm-1": 25, "symmetry": "E (⊥ c)", "relative_intensity": 0, "raman_active": true, "kinetic_energy": "S 72%, Nb 16%"}, {"frequency_cm-1": 51, "symmetry": "A2", "relative_intensity": null, "raman_active": false, "kinetic_energy": "S 60%, Nb 35%"}, {"frequency_cm-1": 61, "symmetry": "E (⊥ c)", "relative_intensity": 0, "raman_active": true, "kinetic_energy": "S 77%"}, {"frequency_cm-1": 68, "symmetry": "E (⊥ c)", "relative_intensity": 0, "raman_active": true, "kinetic_energy": "S 86%"}, {"frequency_cm-1": 69, "symmetry": "B1", "relative_intensity": null, "raman_active": true, "kinetic_energy": "S 72%, P 28%", "motion": "shifts P₄S₁₂ groups"}, {"frequency_cm-1": 72, "symmetry": "A2", "relative_intensity": null, "raman_active": false, "kinetic_energy": "S 74%, P 20%", "motion": "turns P₄S₁₂ groups"}, {"frequency_cm-1": 93, "symmetry": "A1", "relative_intensity": null, "raman_active": true, "kinetic_energy": "S 75%, P 23%", "motion": "turns P₄S₁₂ groups"}, {"frequency_cm-1": 94, "symmetry": "A2", "relative_intensity": null, "raman_active": false, "kinetic_energy": "S 81%", "motion": "bends P₄S₁₂ groups"}, {"frequency_cm-1": 95, "symmetry": "B2 (∥ c)", "relative_intensity": 0, "raman_active": true, "kinetic_energy": "S 61%, Nb 23%, P 16%"}, {"frequency_cm-1": 97, "symmetry": "E (⊥ c)", "relative_intensity": 0, "raman_active": true, "kinetic_energy": "S 85%"}, {"frequency_cm-1": 102, "symmetry": "B2 (∥ c)", "relative_intensity": 0, "raman_active": true, "kinetic_energy": "S 64%, Nb 23%", "motion": "bends P₄S₁₂ groups"}, {"frequency_cm-1": 105, "symmetry": "E (⊥ c)", "relative_intensity": 0, "raman_active": true, "kinetic_energy": "S 78%"}, {"frequency_cm-1": 113, "symmetry": "B2 (∥ c)", "relative_intensity": 0, "raman_active": true, "kinetic_energy": "S 95%", "motion": "bends P₄S₁₂ groups"}, {"frequency_cm-1": 120, "symmetry": "B1", "relative_intensity": null, "raman_active": true, "kinetic_energy": "S 95%", "motion": "bends P₄S₁₂ groups"}, {"frequency_cm-1": 122, "symmetry": "E (⊥ c)", "relative_intensity": 0, "raman_active": true, "kinetic_energy": "S 75%"}, {"frequency_cm-1": 127, "symmetry": "A1", "relative_intensity": null, "raman_active": true, "kinetic_energy": "S 97%", "motion": "bends P₄S₁₂ groups"}, {"frequency_cm-1": 130, "symmetry": "B1", "relative_intensity": null, "raman_active": true, "kinetic_energy": "S 88%", "motion": "bends P₄S₁₂ groups"}, {"frequency_cm-1": 130, "symmetry": "E (⊥ c)", "relative_intensity": 1, "raman_active": true, "kinetic_energy": "S 93%", "motion": "bends P₄S₁₂ groups"}, {"frequency_cm-1": 134, "symmetry": "A2", "relative_intensity": null, "raman_active": false, "kinetic_energy": "S 69%, Nb 27%"}, {"frequency_cm-1": 136, "symmetry": "B2 (∥ c)", "relative_intensity": 0, "raman_active": true, "kinetic_energy": "S 98%", "motion": "bends P₄S₁₂ groups"}, {"frequency_cm-1": 136, "symmetry": "A1", "relative_intensity": null, "raman_active": true, "kinetic_energy": "S 63%, P 37%", "motion": "bends P₄S₁₂ groups"}, {"frequency_cm-1": 138, "symmetry": "E (⊥ c)", "relative_intensity": 0, "raman_active": true, "kinetic_energy": "S 84%", "motion": "bends P₄S₁₂ groups"}, {"frequency_cm-1": 149, "symmetry": "E (⊥ c)", "relative_intensity": 0, "raman_active": true, "kinetic_energy": "S 86%", "motion": "bends P₄S₁₂ groups"}, {"frequency_cm-1": 157, "symmetry": "E (⊥ c)", "relative_intensity": 0, "raman_active": true, "kinetic_energy": "S 86%", "motion": "bends P₄S₁₂ groups"}, {"frequency_cm-1": 159, "symmetry": "B1", "relative_intensity": null, "raman_active": true, "kinetic_energy": "S 86%", "motion": "bends P₄S₁₂ groups"}, {"frequency_cm-1": 167, "symmetry": "A2", "relative_intensity": null, "raman_active": false, "kinetic_energy": "S 63%, P 19%, Nb 18%", "motion": "bends P₄S₁₂ groups"}, {"frequency_cm-1": 167, "symmetry": "B1", "relative_intensity": null, "raman_active": true, "kinetic_energy": "S 73%, P 25%", "motion": "bends P₄S₁₂ groups"}, {"frequency_cm-1": 167, "symmetry": "B2 (∥ c)", "relative_intensity": 0, "raman_active": true, "kinetic_energy": "S 81%, P 16%", "motion": "bends P₄S₁₂ groups"}, {"frequency_cm-1": 168, "symmetry": "A1", "relative_intensity": null, "raman_active": true, "kinetic_energy": "S 90%", "motion": "bends P₄S₁₂ groups"}, {"frequency_cm-1": 171, "symmetry": "B2 (∥ c)", "relative_intensity": 0, "raman_active": true, "kinetic_energy": "S 72%, Nb 19%", "motion": "bends P₄S₁₂ groups"}, {"frequency_cm-1": 171, "symmetry": "E (⊥ c)", "relative_intensity": 0, "raman_active": true, "kinetic_energy": "S 74%, P 15%", "motion": "bends P₄S₁₂ groups"}, {"frequency_cm-1": 173, "symmetry": "A2", "relative_intensity": null, "raman_active": false, "kinetic_energy": "S 80%, P 16%", "motion": "bends P₄S₁₂ groups"}, {"frequency_cm-1": 177, "symmetry": "E (⊥ c)", "relative_intensity": 0, "raman_active": true, "kinetic_energy": "S 73%, Nb 20%"}, {"frequency_cm-1": 197, "symmetry": "B1", "relative_intensity": null, "raman_active": true, "kinetic_energy": "S 98%", "motion": "bends P₄S₁₂ groups"}, {"frequency_cm-1": 198, "symmetry": "E (⊥ c)", "relative_intensity": 4, "raman_active": true, "kinetic_energy": "S 91%", "motion": "bends P₄S₁₂ groups"}, {"frequency_cm-1": 206, "symmetry": "B2 (∥ c)", "relative_intensity": 1, "raman_active": true, "kinetic_energy": "S 84%", "motion": "bends P₄S₁₂ groups"}, {"frequency_cm-1": 208, "symmetry": "E (⊥ c)", "relative_intensity": 0, "raman_active": true, "kinetic_energy": "S 94%", "motion": "bends P₄S₁₂ groups"}, {"frequency_cm-1": 214, "symmetry": "A1", "relative_intensity": null, "raman_active": true, "kinetic_energy": "S 71%, Nb 22%"}, {"frequency_cm-1": 220, "symmetry": "A2", "relative_intensity": null, "raman_active": false, "kinetic_energy": "S 91%", "motion": "bends P₄S₁₂ groups"}, {"frequency_cm-1": 220, "symmetry": "A1", "relative_intensity": null, "raman_active": true, "kinetic_energy": "S 95%", "motion": "bends P₄S₁₂ groups"}, {"frequency_cm-1": 222, "symmetry": "E (⊥ c)", "relative_intensity": 4, "raman_active": true, "kinetic_energy": "S 79%, P 17%", "motion": "bends P₄S₁₂ groups"}, {"frequency_cm-1": 223, "symmetry": "A1", "relative_intensity": null, "raman_active": true, "kinetic_energy": "S 75%, P 25%", "motion": "bends P₄S₁₂ groups"}, {"frequency_cm-1": 226, "symmetry": "E (⊥ c)", "relative_intensity": 0, "raman_active": true, "kinetic_energy": "S 78%, P 17%", "motion": "bends P₄S₁₂ groups"}, {"frequency_cm-1": 228, "symmetry": "A2", "relative_intensity": null, "raman_active": false, "kinetic_energy": "S 89%", "motion": "bends P₄S₁₂ groups"}, {"frequency_cm-1": 229, "symmetry": "A2", "relative_intensity": null, "raman_active": false, "kinetic_energy": "S 84%", "motion": "bends P₄S₁₂ groups"}, {"frequency_cm-1": 235, "symmetry": "B1", "relative_intensity": null, "raman_active": true, "kinetic_energy": "S 80%, Nb 16%"}, {"frequency_cm-1": 240, "symmetry": "A1", "relative_intensity": null, "raman_active": true, "kinetic_energy": "S 99%", "motion": "turns S₂ groups"}, {"frequency_cm-1": 241, "symmetry": "B1", "relative_intensity": null, "raman_active": true, "kinetic_energy": "S 87%", "motion": "turns S₂ groups"}, {"frequency_cm-1": 245, "symmetry": "E (⊥ c)", "relative_intensity": 16, "raman_active": true, "kinetic_energy": "S 84%", "motion": "bends P₄S₁₂ groups"}, {"frequency_cm-1": 254, "symmetry": "B2 (∥ c)", "relative_intensity": 1, "raman_active": true, "kinetic_energy": "S 88%", "motion": "bends P₄S₁₂ groups"}, {"frequency_cm-1": 256, "symmetry": "E (⊥ c)", "relative_intensity": 8, "raman_active": true, "kinetic_energy": "S 84%", "motion": "bends P₄S₁₂ groups"}, {"frequency_cm-1": 275, "symmetry": "B1", "relative_intensity": null, "raman_active": true, "kinetic_energy": "S 73%, P 20%", "motion": "bends P₄S₁₂ groups"}, {"frequency_cm-1": 276, "symmetry": "E (⊥ c)", "relative_intensity": 3, "raman_active": true, "kinetic_energy": "S 91%", "motion": "stretches Nb–S"}, {"frequency_cm-1": 277, "symmetry": "A1", "relative_intensity": null, "raman_active": true, "kinetic_energy": "S 78%", "motion": "stretches Nb–S"}, {"frequency_cm-1": 278, "symmetry": "B2 (∥ c)", "relative_intensity": 4, "raman_active": true, "kinetic_energy": "S 73%, P 25%", "motion": "bends P₄S₁₂ groups"}, {"frequency_cm-1": 287, "symmetry": "E (⊥ c)", "relative_intensity": 39, "raman_active": true, "kinetic_energy": "S 76%, P 22%", "motion": "bends P₄S₁₂ groups"}, {"frequency_cm-1": 291, "symmetry": "E (⊥ c)", "relative_intensity": 7, "raman_active": true, "kinetic_energy": "S 76%, P 20%", "motion": "bends P₄S₁₂ groups"}, {"frequency_cm-1": 293, "symmetry": "B1", "relative_intensity": null, "raman_active": true, "kinetic_energy": "S 89%", "motion": "bends P₄S₁₂ groups"}, {"frequency_cm-1": 305, "symmetry": "A2", "relative_intensity": null, "raman_active": false, "kinetic_energy": "S 71%, P 25%", "motion": "bends P₄S₁₂ groups"}, {"frequency_cm-1": 308, "symmetry": "E (⊥ c)", "relative_intensity": 0, "raman_active": true, "kinetic_energy": "S 68%, Nb 30%", "motion": "stretches Nb–S"}, {"frequency_cm-1": 308, "symmetry": "A1", "relative_intensity": null, "raman_active": true, "kinetic_energy": "S 77%, P 19%", "motion": "bends P₄S₁₂ groups"}, {"frequency_cm-1": 310, "symmetry": "E (⊥ c)", "relative_intensity": 5, "raman_active": true, "kinetic_energy": "Nb 57%, S 42%", "motion": "stretches Nb–S"}, {"frequency_cm-1": 321, "symmetry": "B2 (∥ c)", "relative_intensity": 6, "raman_active": true, "kinetic_energy": "S 55%, Nb 44%", "motion": "stretches Nb–S"}, {"frequency_cm-1": 324, "symmetry": "A1", "relative_intensity": null, "raman_active": true, "kinetic_energy": "Nb 52%, S 48%", "motion": "stretches Nb–S"}, {"frequency_cm-1": 324, "symmetry": "B1", "relative_intensity": null, "raman_active": true, "kinetic_energy": "Nb 53%, S 47%", "motion": "stretches Nb–S"}, {"frequency_cm-1": 328, "symmetry": "A2", "relative_intensity": null, "raman_active": false, "kinetic_energy": "S 55%, Nb 45%", "motion": "stretches Nb–S"}, {"frequency_cm-1": 339, "symmetry": "E (⊥ c)", "relative_intensity": 7, "raman_active": true, "kinetic_energy": "S 67%, Nb 32%", "motion": "stretches Nb–S"}, {"frequency_cm-1": 350, "symmetry": "B2 (∥ c)", "relative_intensity": 0, "raman_active": true, "kinetic_energy": "S 54%, Nb 45%", "motion": "stretches Nb–S"}, {"frequency_cm-1": 352, "symmetry": "A2", "relative_intensity": null, "raman_active": false, "kinetic_energy": "S 54%, Nb 46%", "motion": "stretches Nb–S"}, {"frequency_cm-1": 378, "symmetry": "A2", "relative_intensity": null, "raman_active": false, "kinetic_energy": "S 88%", "motion": "stretches P–S symmetrically"}, {"frequency_cm-1": 378, "symmetry": "A1", "relative_intensity": null, "raman_active": true, "kinetic_energy": "S 90%", "motion": "stretches P–S symmetrically"}, {"frequency_cm-1": 379, "symmetry": "E (⊥ c)", "relative_intensity": 44, "raman_active": true, "kinetic_energy": "S 87%", "motion": "stretches P–S"}, {"frequency_cm-1": 380, "symmetry": "B2 (∥ c)", "relative_intensity": 5, "raman_active": true, "kinetic_energy": "S 83%", "motion": "stretches P–S"}, {"frequency_cm-1": 382, "symmetry": "E (⊥ c)", "relative_intensity": 4, "raman_active": true, "kinetic_energy": "S 88%", "motion": "stretches P–S"}, {"frequency_cm-1": 385, "symmetry": "B1", "relative_intensity": null, "raman_active": true, "kinetic_energy": "S 87%", "motion": "stretches P–S"}, {"frequency_cm-1": 395, "symmetry": "A2", "relative_intensity": null, "raman_active": false, "kinetic_energy": "S 59%, P 41%", "motion": "stretches P–S antisymmetrically"}, {"frequency_cm-1": 395, "symmetry": "A1", "relative_intensity": null, "raman_active": true, "kinetic_energy": "S 58%, P 42%", "motion": "stretches P–S antisymmetrically"}, {"frequency_cm-1": 458, "symmetry": "E (⊥ c)", "relative_intensity": 100, "raman_active": true, "kinetic_energy": "P 52%, S 47%", "motion": "stretches P–S"}, {"frequency_cm-1": 465, "symmetry": "E (⊥ c)", "relative_intensity": 16, "raman_active": true, "kinetic_energy": "P 55%, S 45%", "motion": "stretches P–S"}, {"frequency_cm-1": 518, "symmetry": "B2 (∥ c)", "relative_intensity": 0, "raman_active": true, "kinetic_energy": "P 58%, S 42%", "motion": "stretches P–S"}, {"frequency_cm-1": 519, "symmetry": "B1", "relative_intensity": null, "raman_active": true, "kinetic_energy": "P 61%, S 39%", "motion": "stretches P–S"}, {"frequency_cm-1": 544, "symmetry": "B2 (∥ c)", "relative_intensity": 27, "raman_active": true, "kinetic_energy": "S 52%, P 48%", "motion": "stretches P–S"}, {"frequency_cm-1": 562, "symmetry": "B1", "relative_intensity": null, "raman_active": true, "kinetic_energy": "P 51%, S 49%", "motion": "stretches P–S"}, {"frequency_cm-1": 569, "symmetry": "E (⊥ c)", "relative_intensity": 57, "raman_active": true, "kinetic_energy": "P 54%, S 46%", "motion": "stretches P–S symmetrically"}, {"frequency_cm-1": 570, "symmetry": "E (⊥ c)", "relative_intensity": 13, "raman_active": true, "kinetic_energy": "P 54%, S 46%", "motion": "stretches P–S symmetrically"}, {"frequency_cm-1": 581, "symmetry": "A2", "relative_intensity": null, "raman_active": false, "kinetic_energy": "S 98%", "motion": "stretches S–S"}, {"frequency_cm-1": 582, "symmetry": "B2 (∥ c)", "relative_intensity": 0, "raman_active": true, "kinetic_energy": "S 98%", "motion": "stretches S–S"}, {"frequency_cm-1": 584, "symmetry": "A1", "relative_intensity": null, "raman_active": true, "kinetic_energy": "P 54%, S 46%", "motion": "stretches P–S symmetrically"}, {"frequency_cm-1": 587, "symmetry": "A2", "relative_intensity": null, "raman_active": false, "kinetic_energy": "P 55%, S 45%", "motion": "stretches P–S symmetrically"}, {"frequency_cm-1": 590, "symmetry": "B1", "relative_intensity": null, "raman_active": true, "kinetic_energy": "S 99%", "motion": "stretches S–S"}, {"frequency_cm-1": 590, "symmetry": "A1", "relative_intensity": null, "raman_active": true, "kinetic_energy": "S 97%", "motion": "stretches S–S"}, {"frequency_cm-1": 635, "symmetry": "A1", "relative_intensity": null, "raman_active": true, "kinetic_energy": "P 59%, S 41%", "motion": "stretches P–S antisymmetrically"}, {"frequency_cm-1": 637, "symmetry": "E (⊥ c)", "relative_intensity": 0, "raman_active": true, "kinetic_energy": "P 61%, S 39%", "motion": "stretches P–S antisymmetrically"}, {"frequency_cm-1": 638, "symmetry": "A2", "relative_intensity": null, "raman_active": false, "kinetic_energy": "P 58%, S 41%", "motion": "stretches P–S antisymmetrically"}, {"frequency_cm-1": 642, "symmetry": "E (⊥ c)", "relative_intensity": 10, "raman_active": true, "kinetic_energy": "P 61%, S 39%", "motion": "stretches P–S antisymmetrically"}, {"frequency_cm-1": 650, "symmetry": "B1", "relative_intensity": null, "raman_active": true, "kinetic_energy": "P 63%, S 37%", "motion": "stretches P–S antisymmetrically"}, {"frequency_cm-1": 651, "symmetry": "B2 (∥ c)", "relative_intensity": 12, "raman_active": true, "kinetic_energy": "P 63%, S 37%", "motion": "stretches P–S antisymmetrically"}]}, "ground_state": {"method": "r²SCAN", "program": "dft", "energy_above_hull_meV_per_atom": 0, "magnetic_order": "none"}, "notes_on_the_results": {"notes": ["The Born charges, as means over directions and each element's atoms, are 1.64 for Nb, 2.71 for P and −0.88 for S. A line's dipole needn't follow from the mean Born charges, since their principal values run from 0.57 to 2.47 for Nb, from 0.85 to 4.69 for P and from −2.45 to 0.14 for S.", "The remaining notes are on the crystal's structure and ground state.", "Its volume ends 7% larger than in the measured structure from which it began, which is beyond the usual error."]}, "run_times": {"this_property": ["r²SCAN DFPT Γ-point phonons, permittivity and Born charges with their ground state (44 atoms, 16 k-points, further k-points of its own for the field's response): 2.7 min on 16 vCPUs (AMD EPYC)."]}}